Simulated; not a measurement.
{"formula": "CsLiZnPo2", "space_group": "I-4m2", "property": "relaxed structure and formation energy", "method": {"name": "r²SCAN+rVV10", "program": "our DFT code", "known_error": "On compounds with a large volume per atom in our tests, it missed measured formation enthalpies by 0.06 eV per atom and volumes by 1.7% on average."}, "notes": ["A learned potential took the relaxation's first steps, and DFT finished it. No distortion of lower symmetry was looked for, except any that an order of spins or orbitals brings, so the crystal may be unstable against one.", "The values with spin–orbit coupling rest on a further run, with no atom moved. All the others leave it out. In our tests on six compounds, our DFT code and VASP differed by 0.01 eV per atom on average in the coupling's effect on the formation energy.", "The hull is built from a list of measured and predicted phases of these elements, in the same method. Most of those were relaxed by a learned potential and then loosely by DFT, which in a few left the potential's cell as it was.", "Without spin–orbit coupling, which lowers free atoms of Tl, Pb, Bi and Po, the cohesive energy is too high.", "The density takes Po's mass number as 209.", "Our list of phases has no other structure of this formula, so none was compared.", "Nearly all the compounds of Po from which the hull is built are copies of like elements' compounds, so a missing competing phase is likelier than usual.", "Polonium has no stable isotope, so this crystal is radioactive.", "Its two gaps alone don't show whether spin–orbit coupling has inverted the bands.", "Without spin–orbit coupling, the gap in r²SCAN+rVV10 of a compound of Pb, Bi or Po can be far wider than the real one, as it is in PbTe and Bi₂Te₃.", "With spin–orbit coupling a gap in r²SCAN+rVV10 is usually too narrow, unless the bands are inverted, so it needn't be nearer the real one than the gap without."], "structure": {"cell": {"a": 4.572, "c": 15.733}, "sites": [["Cs", "2a", 0, 0, 0], ["Li", "2c", 0, 0.5, 0.25], ["Zn", "2d", 0, 0.5, 0.75], ["Po", "4e", 0, 0, 0.3544]], "relaxed_in": "r²SCAN+rVV10", "before_relaxation": {"source": "a guess, made by putting other elements into another crystal's structure, with its cell estimated from like compounds, by learned potentials and a fit to DFT's volumes", "space_group": "I-4m2", "cell": {"a": 4.618, "c": 15.957}, "sites": [["Cs", "2a", 0, 0, 0], ["Li", "2c", 0, 0.5, 0.25], ["Zn", "2d", 0, 0.5, 0.75], ["Po", "4e", 0, 0, 0.3518]]}}, "values": {"formation_energy_eV_per_atom": -0.855, "energy_above_hull_meV_per_atom": 0, "cohesive_energy_eV_per_atom": 2.65, "band_gap_eV": 1.24, "gap_is_direct": true, "least_direct_gap_eV": 1.24, "density_g_per_cm3": 6.29, "volume_Å3_per_atom": 32.89, "magnetic_order": "none", "formation_energy_with_spin_orbit_eV_per_atom": -0.775, "band_gap_with_spin_orbit_eV": 0.53, "least_direct_gap_with_spin_orbit_eV": 0.53, "dimensions_of_bonding": 3, "is_polar": false, "nearest_neighbours_Å": {"Li–Po": 2.81, "Zn–Po": 2.81, "Cs–Po": 3.96}, "neighbours": {"Cs": "8 Po at 3.96 Å, 4 Li at 4.55 Å, 4 Zn at 4.55 Å and 4 Cs at 4.57 Å", "Li": "4 Po at 2.81 Å and 4 Zn at 3.23 Å", "Zn": "4 Po at 2.81 Å and 4 Li at 3.23 Å", "Po": "2 Li at 2.81 Å, 2 Zn at 2.81 Å and 4 Cs at 3.96 Å"}, "lowest_mixture_of_other_formulas": [{"formula": "Cs2Zn3Po4", "space_group": "Ibam", "share_of_atoms": 0.45, "formation_energy_eV_per_atom": -0.65, "structure_is_by_analogy": true}, {"formula": "Li2Po", "space_group": "Fm-3m", "share_of_atoms": 0.3, "formation_energy_eV_per_atom": -0.981, "structure_is_by_analogy": true}, {"formula": "Cs2ZnPo2", "space_group": "Ibam", "share_of_atoms": 0.25, "formation_energy_eV_per_atom": -0.904, "structure_is_by_analogy": true}], "energy_above_that_mixture_meV_per_atom": -43}, "notes_on_the_results": {"notes": ["The formation energy is relative to bcc Cs, bcc Li, hcp Zn and simple cubic Po.", "The relaxed crystal is itself among the listed phases, one built by analogy with a form of CsLiZnTe₂.", "No moments survive from a start with parallel spins.", "The band gap is direct, at Γ."]}, "run_times": {"relaxation_and_ground_state": ["The learned potential PET-MAD, first guess at the structure, which DFT may not use (5 atoms): 11 s on 4 vCPUs (AMD EPYC).", "Our DFT code, r²SCAN+rVV10 single point, 3 runs (5 atoms): from 21 s (36 k-points) to 42 s (75 k-points, spin-polarised) on 4 vCPUs (Intel Xeon), summing to 89 s.", "Our DFT code, r²SCAN+rVV10 relaxation (5 atoms, 75 k-points, 9 steps): 2.2 min on 4 vCPUs (Intel Xeon).", "Our DFT code, r²SCAN+rVV10 single point with band energies, 4 runs (5 atoms, 75 k-points): from 16 s (bands at 3 k-points) to 30 s (bands at 54 k-points) on 4 vCPUs (Intel Xeon), summing to 81 s.", "Our DFT code, r²SCAN+rVV10+SOC single point with band energies (5 atoms, 36 k-points, bands at 8 k-points): 71 s on 4 vCPUs (Intel Xeon).", "Our DFT code, r²SCAN+rVV10+SOC single point with band energies (5 atoms, 36 k-points, with a search for the band edges over many further k-points): 84 s on 16 vCPUs (Intel Xeon).", "Together these used 48 vCPU-minutes."]}}